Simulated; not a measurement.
{"formula": "MgInAlO4", "space_group": "P4_122", "property": "orbital make-up of the electronic states", "method": {"name": "r²SCAN, with Löwdin's projections of the states", "program": "our DFT code", "known_error": "In our tests on 61 crystals, our DFT code and VASP agreed within 0.05 eV on a centre and 1 point on a share nine times in ten, but another choice of orbitals often changes a share by 10 to 60% of itself, and typically moves a centre by 0.1 eV, or by 0.3 for an early metal's d and 0.7 for a metal's p."}, "notes": ["Our DFT code projects the states on free atoms' orbitals, made orthogonal by Löwdin's method, and our own script averages over energy, so counts and shares are approximate.", "A shell's centre is the mean energy of the middle 80% of its filled states, over all its element's atoms, and its marks are the means around their 10% and 90% points. Its count includes its share of the bonds, so a formally empty shell has one too.", "What a shell has below the lowest energy that is counted, as in the 2s bands of N, O and F, is left out, so its count can be short.", "Energies are from the valence-band top, and states are counted down to −12 eV, or −17 for In 5s. A shell may have gaps between its marks, so its centre is a mean and needn't be a level. Weight in a distant band can pull a mark far out, and the centre too.", "The shares of the highest filled and the lowest empty state are means over any states that are degenerate with them. Those within 0.3 eV can differ, since a flatter band nearby can outweigh that state.", "These states are calculated without spin–orbit coupling, which would split In 5p.", "The remaining notes are on the crystal's structure and ground state.", "The gap in r²SCAN is typically 20 to 30% too narrow, by our tests."], "caution": "Some of these results are doubtful; see the notes after them.", "structure": {"cell": {"a": 6.054, "c": 8.42}, "sites": [["Mg", "4c", 0.2522, 0.2522, 0.375], ["In", "4a", 0, 0.2678, 0], ["Al", "4b", 0.5, 0.2685, 0], ["O", "8d", 0.0363, 0.2739, 0.7435], ["O", "8d", 0.2747, 0.4903, 0.9784]], "relaxed_in": "r²SCAN", "starting_structure": "a calculated one from the Open Quantum Materials Database"}, "values": {"filled_shells": {"In 5s": {"electrons_per_atom": 0.5, "centre_eV": -4.65, "lower_mark_eV": -5.3, "upper_mark_eV": -2.8}, "In 5p": {"electrons_per_atom": 0.7, "centre_eV": -3.01, "lower_mark_eV": -4.6, "upper_mark_eV": -1.3}, "Al 3p": {"electrons_per_atom": 0.7, "centre_eV": -3.38, "lower_mark_eV": -4.7, "upper_mark_eV": -1.6}, "O 2p": {"electrons_per_atom": 5.2, "centre_eV": -2.23, "lower_mark_eV": -4.7, "upper_mark_eV": -0.5}}, "shares_within_0.3_eV_of_the_valence_band_top_percent": {"O 2p": 95, "the rest": 4}, "shares_within_0.3_eV_of_the_conduction_band_bottom_percent": {"In 5s": 27, "O 2p": 12, "In 5p": 1, "Al 3p": 1, "the rest": 59}, "shares_of_the_highest_filled_state_percent": {"O 2p": 96, "the rest": 4}, "shares_of_the_lowest_empty_state_percent": {"In 5s": 28, "O 2p": 9, "the rest": 64}}, "ground_state": {"method": "r²SCAN", "program": "our DFT code", "energy_above_hull_meV_per_atom": 51, "magnetic_order": "none"}, "notes_on_the_results": {"notes": ["The rest of the states lies in shells that aren't named, such as most elements' outer s, or in no orbital, as between the atoms. At the conduction-band bottom it is so large that the named shells are a poor description. Most metals' empty p shells aren't projected on, so their neighbours' counts and shares take in part of that weight."]}, "run_times": {"this_property": ["Our DFT code, r²SCAN single point with density of states (28 atoms, 48 k-points, 567-point k-mesh for the density of states): 38 s on 16 vCPUs (AMD EPYC)."]}}